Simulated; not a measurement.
{"film": "amorphous In–Al–Zn oxide (In:Al:Zn = 3:1:2)", "defect": "an oxygen vacancy", "series": "Oxygen vacancies in amorphous In–Al–Zn oxide (In:Al:Zn = 3:1:2), from site to site", "method": "Plane-wave PAW DFT in our DFT code, at the one k-point (¼, ¼, ¼) and at the film's own fixed lattice. r²SCAN found the structures, with the middle of a smooth cutoff at 330 eV in the searches and then at 540 eV. HSE06, DD-PBE0 and HISS are single points at those structures, at 510 eV. DD-PBE0 has 1/ε∞ = 0.274 of exact exchange, by the film's calculated ε∞, and HISS is a double range-separated hybrid. An even number of electrons was relaxed without spin, and then tested for a lower magnetic state in r²SCAN, but in the hybrids only at saddles with a narrow gap. \"HSE06, relaxed\" is no single point, but has each structure converged again in HSE06. At each charge DFT relaxed starting structures about the site, and for a full shell that stayed there a learned potential proposed more. The lowest form at the site was taken, which needn't be the lowest in the cell. Where hops were searched, it then settled, step by step, into any lower minimum that it reaches with its electrons kept, either over less than 0.2 eV or, if that minimum is no hop away, by a way no higher than its lowest hop. Values are for the settled form unless they say otherwise. A vacancy lies at that O site of the perfect film which is left over when all O are matched to those by the least movement, so it can move while trapped electrons stay on some of the same metals. An ionised one often settles at another site, and its main level then includes that move. Annealing, which wasn't done, would let an ionised one find lower sites and the glass close up further about it, and so raise its levels. Where no other start held two electrons, some moved metals or an O by 1 to 3 Å to make room for them, and how fast such a form arises is unknown. A formation energy has the Fermi level at the conduction edge, counts O from ½O₂ and H from ½H₂ at rest, and has Kumagai and Oba's correction for a charge's images. A level (q/q′) is the Fermi level at which those charges tie. Levels are counted from the same method's conduction edge in the perfect cell, with its atoms at rest, so a negative one is in the gap and a positive one in the band. That edge is at Γ, from a 2×2×2 mesh. Electrons that spread over more than a quarter of the atoms are the band's, and give no value. Atoms' shares and charges, lengths and harmonic wavenumbers are r²SCAN's. A free energy adds the ideal gas and three modes for each atom that comes or goes, and no other change in the film's vibrations or edges. To see whether the glass itself had relaxed, each full shell's form was undone, with any missing O put back in the best of up to 25 holes. A form one hop away wasn't, and may include such a gain. It's the end of one of the lowest few hops, and others may end lower. A metal counts as bonded to O and to H within 2.65 and 2.45 Å for In, 2.35 and 2.2 Å for Al and 2.5 and 2.25 Å for Zn. A bond to O is broken or made if it passes that by 0.15 Å on both sides. Coordinates are in Å from the O, the vacant site, the H or the middle of two H.", "film's_making": "The film is modelled by 6 cubic and periodic cells of 154 atoms, with no surface and no hydrogen of their own. They're fully oxidised (In at +3, Al at +3, Zn at +2), so no cation dopes them, and they have no carriers. A learned potential cooled each from a melt, at 30 K/ps from 1,900 to 700 K, at no pressure. Its cations began mixed at random, and cells so small can't show whether they would separate. r²SCAN relaxed the cells to zero pressure, though a cube keeps a shear stress, mostly of 1 to 2 GPa, and aged them: it put a vacancy (neutral, and +2) or a proton at each O, or a hydride beside each metal atom, relaxed, undid that and relaxed again, and kept forms that were over 0.04 eV lower with no O–O or metal–metal bond. A wider search can still find lower ones. A sputtered or ALD film isn't made so, and its structure may differ.", "known_errors": "A random sample of defects was repeated, across some tens of amorphous oxides of In or Sn with various other cations. At the same structures, 34 r²SCAN levels differed in VASP by 0.03 eV, and 70 formation energies by 0.05 (root mean squares; 2 and 4% of the gap). From each method's conduction edge, 136 levels lay on average 0.53 eV higher in r²SCAN than in the RPA with G₀W₀'s edge, and 0.38 higher in HSE06 (20 and 14% of G₀W₀'s gap). DD-PBE0's and HISS's differed from the RPA's by 2 and 4% of it (root mean squares), though their gaps are 19 and 23% wider. None of those was a one-electron level, or that of a hydroxyl's own search. The following tests are of the same methods in amorphous In–Ga–Zn oxides, and not in this film. At 34 sites r²SCAN's search was repeated with twice the effort and another seed. Of their 60 forms, 49 kept their energy within 0.05 eV. Seven came out lower, by up to 0.4 eV (about 30% of r²SCAN's gap), and four higher, by up to 0.75. Forms in five compositions were relaxed again in cells eight times as large, in r²SCAN at the lower cutoff and with no new search. Some bare vacancies then gave their electrons to the band, and fell by 0.4 to 1.5 eV (30% of r²SCAN's gap or more), so the small cell can hold forms that a film wouldn't. They were all three neutral ones whose filled level lay within 0.3 eV of the conduction edge, three of 13 from there to 0.7, and seven of nine at +1 within 0.6, but none of 13 deeper forms. With electrons kept at the defect, 39 levels moved by 0.05 eV (root mean square; 4% of that gap), and 81 formation energies by 0.06, but 20 others, in which more than five atoms move over 0.5 Å, by 0.18 (15%). Where the ionised vacancy barely stays at its site, how far it settles depends on the search. ", "lab_check": "Nothing that this method gives for defects in this film has been checked against measurements. Against six measured amorphous oxides with Sn or Mg, HSE06's gaps were on average 31% too narrow, and HISS's and DD-PBE0's 12 and 15% off (root mean squares). What follows is of the same method in oxides of In, Ga and Zn alone. We found no measured thermodynamic level or formation energy of this defect in an amorphous film, so those and their trends with composition are unchecked. In crystalline ZnO, each method makes the vacancy deep, with no stable +1 charge, as is observed. Its filled level's depth there was 32% (1.0 eV) less than its absorption peak's energy in HSE06, which misses our bar of 0.8 eV, and 9 to 11% less in DD-PBE0 and HISS. With no bar set, 53 neutral vacancies' filled levels in amorphous InGaZnO₄ were compared with the mean optical depths of states in two sorts of transistor, which were put down to vacancies only by comparison with DFT. On average HSE06's were 17 and 31% too shallow, DD-PBE0's 36 and 13% too deep, and HISS's within 15%. HSE06's gap of amorphous InGaZnO₄ is 21% under measured ones, and DD-PBE0's and HISS's are 8 to 9% over.", "cell": {"atoms": "In33 Al11 Zn22 O88", "side_Å": 12.54, "film's_density_g/cm³": 5.88}, "site": "cell 2, site 83 (In2Zn), an O that was chosen at random, apart from its cell's others, but its defect then led to a lower form of the cell, in which it needn't be a typical one", "that_O_in_the_perfect_film": {"its_metals_(and_how_many_O_each_has)": "Zn at 1.85 Å (4 O), In at 2.08 Å (6 O), In at 2.09 Å (6 O)", "Bader_charge_e": -1.28, "electron's_potential_energy_over_the_mean_at_O_eV": 0.7, "atoms_within_3.5_Å_xyz": "O 0.00 0.00 0.00; Zn 1.61 0.68 0.62; In -2.04 0.38 0.19; In -0.09 -1.28 -1.65; O -1.84 -0.15 -2.06; O -1.87 1.63 1.82; O 0.88 -1.95 2.26; O 2.99 -0.88 0.49; O 1.82 -0.58 -2.51; O 1.45 1.72 2.26; O -2.08 -1.45 1.98; Zn -0.42 1.28 2.94; O -1.86 -2.51 -1.09; O 0.94 -3.04 -0.90"}, "cell's_gap_eV": {"r²SCAN": 1.34, "HSE06": 2.39, "DD-PBE0": 3.31, "HISS": 3.28, "HSE06, relaxed": 2.48}, "calculated_static_permittivity_in_the_correction": 13.8, "charges": [{"charge": "+2", "starting_structures": "28, of which 4 went to another place or bonding", "film's_change": {"furthest_move": "O by 1.43 Å", "move_over_0.5_Å": "2 O and 1 In", "bonds_broken": "2 In–O", "bonds_made": "1 In–O and 1 Zn–O"}, "atoms_within_3.5_Å_xyz": "Zn 1.59 0.77 0.37; O 1.31 0.13 -1.38; In -0.15 -1.32 -1.73; In -2.31 0.44 0.28; O -1.80 -0.05 -1.72; O 1.36 1.55 2.02; O -1.74 1.65 1.75; O -2.05 -1.39 1.76; O 0.85 -1.97 2.19; O 1.02 -2.92 -0.96; O 3.07 -0.91 0.54; Zn -0.38 1.33 2.98; O -1.84 -2.56 -1.25", "formation_energy_eV": {"r²SCAN": 3.19, "HSE06": 3.37, "DD-PBE0": 4.22, "HISS": 4.48, "HSE06, relaxed": 3.4}, "of_which_the_images'_correction_in_r²SCAN_eV": 0.44, "a_lower_form_one_hop_away": {"hop": "the vacancy moves", "barrier_in_r²SCAN_eV": 0.79, "formation_energy_eV": {"r²SCAN": 2.1, "HSE06": 2.18, "DD-PBE0": 3.02, "HISS": 3.21, "HSE06, relaxed": 2.24}, "notes": ["This site's list of hops leaves it out, as its search keeps only one for each place and each highest saddle.", "As an exception, this one was undone too, in r²SCAN at the lower cutoff, which showed no gain of the film's own of over 0.05 eV."]}}, {"charge": "+1", "starting_structures": "4, of which 2 gave electrons to the conduction band", "trapped_electrons": {"of_the_highest_filled_level": "Zn with 3 O has 27% (and gains 0.39 e), In with 5 O has 11% (and gains 0.23 e), In with 5 O has 6% (and gains 0.13 e)", "closest_of_those_metals": "Zn–In at 2.99 Å, against 3.45 in the perfect film"}, "film's_change": {"furthest_move": "Zn by 0.99 Å", "move_over_0.5_Å": "1 Zn and 1 O", "bonds_broken": "1 In–O and 1 Zn–O", "bonds_made": "1 Zn–O"}, "trapped_electrons'_Kohn–Sham_level_eV": {"r²SCAN": -0.73, "HSE06": -1.25, "DD-PBE0": -2.1, "HISS": -1.83, "HSE06, relaxed": -1.18}, "formation_energy_eV": {"r²SCAN": 3.76, "HSE06": 3.74, "DD-PBE0": 4.19, "HISS": 4.49, "HSE06, relaxed": 3.76}, "of_which_the_images'_correction_in_r²SCAN_eV": 0.13}, {"charge": "0", "starting_structures": "29, of which 1 went to another place or bonding and 6 gave electrons to the conduction band", "trapped_electrons": {"of_the_highest_filled_level": "Zn with 3 O has 21% (and gains 0.59 e), In with 4 O has 11% (and gains 0.39 e), In with 5 O has 8% (and gains 0.30 e)", "closest_of_those_metals": "Zn–In at 2.78 Å, against 3.45 in the perfect film"}, "film's_change": {"furthest_move": "Zn by 1.13 Å", "move_over_0.5_Å": "1 Zn and 4 O", "bonds_broken": "1 In–O and 1 Zn–O", "bonds_made": "1 In–O and 1 Zn–O"}, "atoms_within_3.5_Å_xyz": "Zn 0.87 -0.16 0.75; In -1.95 0.48 0.04; In -0.11 -1.28 -1.59; O 1.26 1.36 1.90; O -1.82 -0.13 -2.10; O 0.76 -1.89 2.15; O 2.80 -0.91 0.52; O -1.87 1.59 1.78; O 1.76 -0.52 -2.42; Zn -0.42 1.28 2.95; O -1.88 -2.50 -1.02; O 0.92 -3.09 -0.89", "trapped_electrons'_Kohn–Sham_level_eV": {"r²SCAN": -0.73, "HSE06": -1.3, "DD-PBE0": -2.13, "HISS": -1.83, "HSE06, relaxed": -1.3}, "formation_energy_eV": {"r²SCAN": 3.47, "HSE06": 3.22, "DD-PBE0": 3.27, "HISS": 3.64, "HSE06, relaxed": 3.22}}], "level_(+2/0)_from_the_conduction_edge_eV": {"r²SCAN": 0.14, "HSE06": -0.07, "DD-PBE0": -0.47, "HISS": -0.42, "HSE06, relaxed": -0.09}, "that_level_with_the_lower_forms_one_hop_away_eV": {"r²SCAN": 0.69, "HSE06": 0.52, "DD-PBE0": 0.13, "HISS": 0.21, "HSE06, relaxed": 0.49}, "stable_charge_at_the_conduction_edge,_before_any_hop": {"r²SCAN": "+2", "HSE06": "0", "DD-PBE0": "0", "HISS": "0", "HSE06, relaxed": "0"}, "those_methods_agree_on_it": false, "levels_with_every_charge_at_the_chosen_site_eV": {"(+2/+1)": {"r²SCAN": 0.57, "HSE06": 0.37, "DD-PBE0": -0.03, "HISS": 0.01, "HSE06, relaxed": 0.37}, "(+1/0)": {"r²SCAN": -0.3, "HSE06": -0.52, "DD-PBE0": -0.92, "HISS": -0.85, "HSE06, relaxed": -0.54}}, "correlation_energy_U_there,_the_second_electron's_level_less_the_first's_eV": {"r²SCAN": -0.86, "HSE06": -0.89, "DD-PBE0": -0.89, "HISS": -0.87, "HSE06, relaxed": -0.91}, "notes": ["Adding this defect and undoing it lowered the cell by 0.14 eV in r²SCAN, so the search began again from the lower cell, in which the chosen O may have moved, and all values are counted from that.", "In HSE06, DD-PBE0, HISS and relaxed HSE06, the other charge is the stable one after that hop."], "note_on_the_runs": "A run of rough relaxations has up to four, with the time of all and the steps of the longest.", "run_times": ["rough r²SCAN relaxations of a search, in our DFT code, 81 runs (153 to 154 atoms): 57 to 3,012 s each on 4 vCPUs (AMD EPYC, AMD EPYC 9755, Intel Xeon).", "relaxations with a learned potential, and not DFT, 3 runs (153 atoms): 6 to 8 s each on one shared H100.", "r²SCAN relaxation and single point, in our DFT code, 7 runs (153 to 154 atoms): 159 to 434 s each on 8 vCPUs (AMD EPYC, AMD EPYC 9755, Intel Xeon).", "single points in HSE06, DD-PBE0, HISS, with the search for lower states, in our DFT code, 5 runs (153 to 154 atoms): 37 to 129 s each on one H100.", "HSE06 relaxation and single point, in our DFT code, 5 runs (153 to 154 atoms): 22 to 50 s each on one H100.", "the molecule O₂ in each method, in our DFT code (2 atoms): 195 s on 8 vCPUs (AMD EPYC).", "r²SCAN force constants by finite differences, in our DFT code (154 atoms): 174 s on 8 vCPUs (AMD EPYC).", "r²SCAN saddle search and single point, in our DFT code (153 atoms): 154 s on 8 vCPUs (AMD EPYC).", "single points in r²SCAN, HSE06, DD-PBE0, HISS, with the search for lower states, in our DFT code (154 atoms): 100 s on one H100.", "single points in HSE06, with the search for lower states, in our DFT code (154 atoms): 33 s on one H100."]}